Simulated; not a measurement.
{"formula": "SrCaY2", "space_group": "P4mm", "property": "magnetic ground state among collinear orders", "method": {"name": "r²SCAN", "program": "dft", "known_error": "On metals with no moment on V to Ni or in an f shell in our tests, it told rightly whether a magnet has a net moment or is an antiferromagnet in 4 of 7, gave moments to 7 of 18 that have no magnetic order, and made weak magnets' moments several times too large. Its competing phases and elements may have used any of our builds. Put on one zero, their energies agreed within 0.13 meV per atom in nine of ten, but about one magnetic run in fifty ended in another state."}, "notes": ["The moments are spins alone, and a site's is that within a sphere whose radius is about 0.4 of its atom's shortest bond.", "A label such as Y1 counts that element's sites, in the structure's order.", "r²SCAN can give a metal moments that are too large, or that the real one lacks, and can choose the wrong order."], "caution": "Some of these results are doubtful; see the notes after them.", "values": {"magnetic_order": "ferromagnetic", "kind_of_order_is_decided_in_this_method": true, "net_moment_μB_per_formula_unit": 0.56, "magnetisation_T": 0.04, "site_moments_μB": {"Ca": -0.1, "Y1": 0.1, "Y2": 0.36}, "spin_polarisation_at_fermi_level_percent": -23, "list_of_orders": [{"order": "parallel spins", "energy_meV_per_magnetic_atom": 0}, {"order": "spins opposed in all of the Y1–Y2 pairs at 9.11 Å", "energy_meV_per_magnetic_atom": 16.0}, {"order": "no moments", "energy_meV_per_magnetic_atom": 90}]}, "structure": {"cell": {"a": 3.858, "c": 10.893}, "sites": [["Sr", "1a", 0, 0, 0], ["Ca", "1b", 0.5, 0.5, 0.2961], ["Y", "1a", 0, 0, 0.5306], ["Y", "1b", 0.5, 0.5, 0.7305]], "relaxed_in": "r²SCAN", "starting_structure": "a calculated one from the Alexandria database"}, "ground_state": {"method": "r²SCAN", "program": "dft", "energy_above_hull_meV_per_atom": 104}, "notes_on_the_results": {"notes": ["By their coarse meshes of k-points, the list's energies can be several meV off.", "The polarisation is averaged over about 0.1 eV, and is negative since it favours the minority spin.", "This is the lowest state found from eight collinear starts. The list's distances and energies, per magnetic atom, are from rougher runs with fewer k-points, on the structure relaxed from parallel spins. With the two compared states relaxed and with the full k-points, the best other state of short period lies 13.6 meV per magnetic atom higher. An order that turns over less often, as with two layers up and two down, or unevenly, as with one spin in four, lies closer to parallel spins, at +7.2 meV per magnetic atom with the full k-points, but isn't counted as the best other state. The list leaves out further states, from +31 up. The atoms that count as magnetic here are half of the Y.", "The best other state, which lay at +31 meV per magnetic atom in the rougher runs, has relaxed into a structure that differs from the ground state's by a strain of up to 4.6% and shifts of up to 0.08 Å. A start with parallel spins that is relaxed from there reaches no clearly lower form."]}}